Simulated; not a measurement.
{"formula": "MnFe2Br8", "space_group": "C2/m", "property": "refractive index and optical absorption", "method": {"name": "r²SCAN+U+rVV10 by independent particles, moved to HSE06's gap, without excitons, local fields, phonons or spin–orbit coupling", "program": "dft", "known_error": "We have no test on magnets, and in our tests on 54 other crystals with direct gaps over 1.2 eV, it missed the refractive index measured below the gap by 3% on average."}, "notes": ["In a magnet one shift for all transitions is crude, and those within an ion's own shell, which colour many such crystals, are missing. Local fields would lower the index and the absorption most for light polarised perpendicular to its chains.", "The onsets share the error of HSE06's gap. In our tests on 44 magnetic insulators of 3d metals, HSE06 missed the measured gap, mostly an edge of absorption, by 0.7 eV on average, and was usually too wide.", "The remaining notes are on the crystal's structure and ground state.", "In our tests on five chlorides and bromides, the gap in r²SCAN with a U was up to 1.5 eV too narrow.", "r²SCAN+U+rVV10 can choose the wrong magnetic order, or give one to a crystal that really has none."], "values": {"refractive_index_at_long_wavelengths": 2.03, "electronic_permittivity": 4.12, "refractive_index_at_589_nm": 2.21, "refractive_index_at_589_nm_by_polarisation": {"along b": 2.06, "at 26° from c": 2.26, "at 29° from a": 2.3}, "birefringence_at_long_wavelengths": 0.157, "birefringence_at_589_nm": 0.241, "abbe_number": null, "onset_of_direct_absorption_at_1_per_μm_eV": 2.6, "onset_above_band_gap_eV": 0.03, "onset_of_direct_absorption_at_10_per_μm_eV": 2.86, "direct_absorption_at_589_nm_per_μm": 0, "efficiency_of_an_ideal_solar_cell_0.5_μm_thick_by_direct_absorption_percent": 10.4}, "structure": {"cell": {"a": 13.365, "b": 7.874, "c": 6.321, "beta": 92.72}, "sites": [["Mn", "2a", 0, 0, 0], ["Fe", "4i", 0.1743, 0, 0.6241], ["Br", "4i", 0.1705, 0, 0.249], ["Br", "4i", 0.3396, 0, 0.7401], ["Br", "8j", 0.0843, 0.2352, 0.7593]], "relaxed_in": "r²SCAN+U+rVV10 (U = 1.7 eV on Mn and 2.5 eV on Fe)", "starting_structure": "a calculated one, made by putting other elements into a structure from the Materials Project or the Crystallography Open Database and relaxing it with the learned potential PET-OMat"}, "ground_state": {"method": "r²SCAN+U+rVV10", "program": "dft", "energy_above_hull_meV_per_atom": 43, "magnetic_order": "antiferromagnetic"}, "notes_on_the_results": {"notes": ["Every transition is moved up by 0.71 eV, which makes the least direct gap 2.60 eV, as in HSE06. The band gap in HSE06 is 2.57 eV, and without phonons nothing is absorbed between the two.", "The transition across r²SCAN+U+rVV10's least direct gap is weak: its Kane energy 2|p|²/m is 0.13 eV, as a mean over polarisations. No transition at that point up to 3.0 eV higher has a mean Kane energy of 1 eV.", "Some polarisation reaches 1 per μm at 2.60 eV, and at 2.76 eV all of them do, a spread of 0.16 eV. The first polarisation lies at 36° from c and the last at 44° from a, 85° apart.", "Up to 10 eV, the mean ε₂, smoothed by 0.1 eV, has peaks of 4.5 at 3.2 eV, 2.0 at 5.0 eV, 1.9 at 6.0 eV and 2.1 at 7.0 eV.", "The mean index rises by 0.3022 from 656 to 486 nm, for an Abbe number of 4.0, which doesn't count, since the crystal absorbs at or near those wavelengths.", "Sunlight (AM1.5G) offers 5.3 mA/cm² above the band gap of 2.57 eV, of which a film 500 nm thick on a mirror, with no reflection at its front, absorbs 5.0. With only the radiative loss of a perfect absorber with that gap, a film's efficiency would be 10.4%."]}, "run_times": {"this_property": ["HSE06 single point with band energies (22 atoms, 18 k-points, bands at 8 k-points, spin-polarised): 85 s on 32 vCPUs (Intel Xeon).", "r²SCAN+U+rVV10 single point with independent-particle optics (22 atoms, 72 k-points, 36-point k-mesh for the optics, 249 bands, k·p interpolation between the k-points, spin-polarised): 2.7 min on 16 vCPUs (Intel Xeon).", "r²SCAN+U+rVV10 single point with independent-particle optics (22 atoms, 72 k-points, 1 k-point for the optics, 72 empty bands, spin-polarised): 59 s on 16 vCPUs (AMD EPYC).", "Together these used 1.7 vCPU-hours."]}}